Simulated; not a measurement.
{"material": "amorphous Si₆₉Al₃₁ oxynitride with 65% N", "nominal_atomic_percent": {"Al": 12.96, "N": 37.83, "O": 20.37, "Si": 28.84}, "how_its_cells_were_made": "The learned potential PET-MAD-S 1.6 cooled 6 melts of about 100 atoms (starting temperature 3700 to 4300 K) at 81 to 94 K/ps, with its pressure corrected to DFT's, to 45% of their starting temperature, and then to 300 K in a few ps. VASP, in r²SCAN+rVV10 without spin, then relaxed each glass's atoms and volume at 0 K. Springs kept the hot anions from pairing. So fast a quench leaves more disorder than a real glass has, and the composition may really crystallise or unmix.", "cell": "Number 1 of 6. One cell's values scatter about the glass's.", "atoms_in_the_cell": {"Al": 13, "N": 37, "O": 20, "Si": 28}, "structure": {"method": "A learned potential's quench, last relaxed in r²SCAN+rVV10 by our DFT code.", "cubic_cell_side_angstrom": 10.262, "positions_angstrom": {"Al": [[7.86, 0.46, 1.22], [9.55, 1.41, 5.66], [5.22, 10.12, 4.11], [9.17, 4.33, 1.96], [1.5, 7.76, 1.57], [2.85, 8.02, 9.58], [6.52, 3.56, 2.01], [8.62, 7.37, 0.71], [2.13, 2.73, 0.93], [3.13, 0.27, 2.06], [3.99, 2.88, 3.79], [6.13, 3.96, 9.72], [2.69, 0.86, 9.25]], "N": [[9.15, 9.89, 5.27], [5.34, 5.93, 6.43], [9.09, 0.56, 2.6], [1.22, 1.94, 9.41], [2.92, 6.45, 1.92], [9.71, 5.6, 3.23], [7.78, 5.04, 5.33], [0.03, 2.88, 1.42], [8.82, 0.93, 9.91], [2.59, 4.39, 0.09], [6.93, 9.61, 8.36], [2.96, 8.88, 1.11], [0.24, 2.25, 4.28], [5.26, 4.84, 1.02], [5.87, 2.88, 6.65], [5.81, 2.16, 9.3], [7.12, 4.71, 8.34], [1.25, 8.16, 3.52], [6.06, 7.2, 9.63], [0.6, 4.75, 5.59], [4.51, 4.1, 8.33], [2.63, 7.02, 5.79], [6.76, 9.59, 3.22], [9.57, 8.9, 7.89], [9.71, 3.63, 8.95], [7.39, 7.88, 6.29], [3.85, 8.82, 3.74], [6.04, 0.22, 5.84], [3.58, 1.39, 0.56], [5.4, 7.65, 1.91], [9.1, 6.44, 9.51], [7.84, 4.23, 0.57], [3.66, 1.2, 7.68], [3.36, 6.56, 8.52], [4.61, 8.59, 6.99], [5.68, 3.55, 3.72], [9.9, 7.07, 5.42]], "O": [[3.12, 3.59, 2.37], [7.82, 8.97, 0.53], [8.54, 8.1, 3.48], [2.0, 4.18, 7.79], [5.52, 9.93, 0.27], [8.34, 1.19, 7.22], [4.17, 1.12, 3.35], [0.62, 2.33, 6.69], [2.63, 9.45, 8.54], [2.83, 3.1, 5.08], [8.04, 3.54, 3.04], [1.6, 1.13, 2.17], [0.73, 6.53, 7.69], [1.11, 7.81, 9.89], [6.43, 1.73, 1.48], [2.41, 9.7, 5.81], [10.03, 7.57, 1.69], [7.88, 2.28, 5.17], [6.25, 6.89, 4.13], [7.45, 6.62, 1.78]], "Si": [[9.86, 2.29, 10.07], [3.48, 4.94, 1.42], [6.76, 7.84, 2.93], [2.48, 8.42, 4.69], [3.07, 4.89, 8.83], [6.25, 9.09, 6.86], [5.85, 4.55, 7.3], [4.0, 6.95, 6.95], [7.17, 3.65, 4.44], [3.83, 7.88, 2.27], [3.41, 9.87, 7.1], [1.11, 6.31, 6.15], [6.9, 1.59, 6.33], [5.95, 6.46, 0.86], [8.49, 4.83, 9.3], [6.73, 6.46, 5.58], [8.51, 0.02, 8.48], [10.05, 7.3, 3.4], [8.41, 9.78, 3.74], [1.25, 3.18, 5.27], [10.22, 7.45, 8.75], [6.44, 8.79, 9.78], [9.04, 8.45, 6.23], [0.13, 1.66, 2.7], [0.85, 3.12, 8.17], [5.27, 1.28, 0.32], [4.8, 2.4, 7.95], [9.42, 5.4, 4.89]]}}, "density": {"method": "The volume that VASP's r²SCAN+rVV10 gave after the learned potential's quench.", "known_error": "It was 4% from the measured density (root mean square) in 45 oxide glasses and dense films.", "g_per_cm3": 3.04}, "thermal_conductivity": {"method": "Calculated by the harmonic theory of Allen and Feldman, in r²SCAN+rVV10 without spin, by our plane-wave PAW DFT code. That relaxed the cell's atoms again at its volume, to 0.003 eV/Å, and found its force constants by perturbation theory, at 500 eV and Γ. They were interpolated to 4×4×4 wavevectors, with the long-ranged forces of the Born charges. A mode's diffusivity sums its couplings to the others by the heat flux, and we gave that sum's delta function a Gaussian's standard deviation of 1.8 meV, which is four spacings of the lower half of the modes. The modes have Bose–Einstein statistics, and the structure is frozen at every temperature. Anharmonicity, the long free paths of sound waves, any electrons' heat and a film's interfaces are left out.", "known_error": "It usually reads low, and it failed its check on films. For about 55 bulk oxide glasses at room temperature, it gave a median 0.8 of the measured value, and 0.65 to 1.1 for eight in ten. About a quarter of those were measured as diffusivities, which we multiplied by our own heat capacities. For 19 oxide and nitride films the median was 0.8 too, but that range was 0.5 to 1.6, and it predicted the changes between one laboratory's films no better than assuming none. In–Zn and In–Ga–Zn oxides read 0.45 to 0.75, and no oxide of Hf or Zr could be checked. Other temperatures are nearly unchecked, and the cold values can be much lower still, as Si₃N₄'s was at 100 K.", "cautions": ["Some of these results are doubtful; see the notes after them."], "at_300_k_w_per_m_k": 1.39, "along_x_y_and_z_at_300_k_w_per_m_k": [1.39, 1.39, 1.39], "by_temperature_w_per_m_k": {"100 K": 0.514, "150 K": 0.829, "200 K": 1.07, "250 K": 1.25, "300 K": 1.39, "400 K": 1.57, "500 K": 1.68, "600 K": 1.75}, "notes_on_the_results": {"cautions": ["In this cell, halving or doubling the Gaussian changes the value at 100 K by 13%."]}}, "dielectric_response": {"method": "Perturbation theory in r²SCAN+rVV10 by our DFT code, on a shifted 2×2×2 mesh, with the ions' part from the harmonic modes at Γ. One soft mode can dominate that part in a cell.", "known_error": "These weren't themselves checked against measurements. In 356 oxide cells both constants were a median 2% above those of a method in VASP, whose static constant erred by about 25% against measured oxides. That one was 1.6 to 1.8 times too high for five of nine films with much La or Zr, and only 0.4 to 0.6 of the four highest measured constants, those of Nb₂O₅, SrTa₂O₆, LaLuO₃ and a bismuth borate.", "electronic_dielectric_constant": 3.6, "static_dielectric_constant": 8.49, "mean_born_charges_e": {"Al": 2.85, "N": -2.34, "O": -2.04, "Si": 3.22}}, "run_times": ["r²SCAN+rVV10 relaxation, perturbation theory with a field and Allen–Feldman sums in our DFT code (98 atoms): 328 s on 16 vCPUs (AMD EPYC)."]}